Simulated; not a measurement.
{"formula": "Ni8Si2B", "space_group": "C2/m", "property": "plasma frequency and Fermi velocity", "method": {"name": "r²SCAN", "program": "The DFT code and BoltzTraP2 26.3.1", "known_error": "In our tests on 28 metals, its plasma frequencies missed the measured ones by 13% in the median and were mostly too high, most of all in the magnets Fe and FeSn, at 1.7 and 2.6 times the measured."}, "notes": ["BoltzTraP2 interpolated the bands from 4016 irreducible k-points. The sums over the Fermi surface are at 300 K, without spin–orbit coupling. The plasma frequency is Drude's, unscreened. All electrons are taken to have one mean free path λ, which isn't calculated. Correlations that make electrons heavier are left out."], "structure": {"cell": {"a": 13.121, "b": 3.741, "c": 4.877, "beta": 109.76}, "sites": [["Ni", "4i", 0.1, 0, 0.4139], ["Ni", "4i", 0.145, 0, 0.9521], ["Ni", "4i", 0.2918, 0, 0.7147], ["Ni", "4i", 0.4857, 0, 0.228], ["Si", "4i", 0.3246, 0, 0.2924], ["B", "2a", 0, 0, 0]], "relaxed_in": "r²SCAN", "starting_structure": "a calculated one from the Alexandria database"}, "values": {"plasma_frequency_eV": 3.37, "rms_fermi_velocity_1e5_m_per_s": 2.69, "resistivity_times_mean_free_path_1e-16_ohm_m2": 12.8, "lowest_plasma_frequency_eV": 2.74, "highest_plasma_frequency_eV": 4.04, "resistivity_times_mean_free_path_along_best_axis_1e-16_ohm_m2": 9.15, "resistivity_times_mean_free_path_along_worst_axis_1e-16_ohm_m2": 19.3}, "ground_state": {"method": "r²SCAN", "program": "dft", "energy_above_hull_meV_per_atom": 65, "magnetic_order": "none"}, "notes_on_the_results": {"notes": ["The plasma frequency is 4.04 eV along b, 3.19 at 13° from the normal to the ab plane and 2.74 at 13° from a, with a root mean square of 3.37. On their own k-mesh, these sums have 0.61 states per eV and atom at the Fermi level.", "The resistivity times λ is 9.15 × 10⁻¹⁶ Ω m² along b, 13.8 at 12° from the normal to the ab plane and 19.3 at 12° from a, with a harmonic mean of 12.8."]}, "run_times": {"this_property": ["r²SCAN single point with band energies, 11 runs (11 atoms, 384 k-points): from 11 s (bands at 320 k-points) to 23 s (bands at 1,004 k-points) on 16 vCPUs (AMD EPYC), summing to 3.2 min.", "BoltzTraP2, band interpolation and Boltzmann transport, 3 runs (11 atoms, 7 bands): from 7 s (222 irreducible k-points) to 14 s (1,403 irreducible k-points) on 4 vCPUs (AMD EPYC), summing to 28 s.", "BoltzTraP2, band interpolation and Boltzmann transport (11 atoms, 7 bands, 4,016 irreducible k-points): 42 s on 32 vCPUs (AMD EPYC).", "Together these used 75 vCPU-minutes."]}}